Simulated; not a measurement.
{"formula": "Y2MoRu3", "space_group": "R-3m", "property": "relaxed structure and formation energy", "method": {"name": "r²SCAN", "program": "dft", "known_error": "On alloys and other crystals with few anions or none in our tests, it missed measured formation enthalpies by 0.05 eV per atom and volumes by 1.5% on average. Its competing phases and elements may have used any of our builds. Put on one zero, their energies agreed within 0.13 meV per atom in nine of ten, but about one magnetic run in fifty ended in another state."}, "notes": ["A learned potential took the relaxation's first steps, and DFT finished it. No distortion of lower symmetry was looked for, except any that an order of spins or orbitals brings, so the crystal may be unstable against one.", "The hull is built from a list of measured and predicted phases of these elements, in the same method. Most of those were relaxed by a learned potential and then loosely by DFT, which in a few left the potential's cell as it was.", "In our tests the cohesive energies of 22 transition metals missed by 0.4 eV per atom on average, and a compound carries its elements' errors in proportion.", "The states at the Fermi level are averaged over about 0.1 eV.", "The formation energy is relative to hcp Y (ferromagnetic in r²SCAN, unlike the real metal; the moments lower that metal by about 40 meV per Y atom), bcc Mo and hcp Ru.", "Our list of phases has no other structure of this formula, so none was compared.", "The calculation leaves out spin–orbit coupling, which is strong on Ru, and can change or remove the moments, and with them the order and any gap."], "caution": "Some of these results are doubtful; see the notes after them.", "values": {"formation_energy_eV_per_atom": -0.289, "energy_above_hull_meV_per_atom": 0, "cohesive_energy_eV_per_atom": 5.75, "band_gap_eV": 0.0, "states_at_fermi_level_per_eV_per_atom": 0.66, "unenhanced_sommerfeld_coefficient_mJ_per_K2_per_mol_of_atoms": 1.56, "density_g_per_cm3": 8.78, "volume_Å3_per_atom": 18.19, "magnetic_order": "ferromagnetic", "kind_of_order_is_decided_in_this_method": false, "net_moment_μB_per_formula_unit": 0.76, "dimensions_of_bonding": 3, "is_polar": false, "nearest_neighbours_Å": {"Mo–Ru": 2.58, "Y–Ru": 2.95}, "neighbours": {"Y": "9 Ru (3 at 2.95 and 6 at 3.20 Å), 4 Y (1 at 3.08 and 3 at 3.37 Å) and 3 Mo at 3.27 Å", "Mo": "6 Ru at 2.58 Å and 6 Y at 3.27 Å [icosahedron]", "Ru": "2 Mo at 2.58 Å, 4 Ru at 2.80 Å and 6 Y (2 at 2.95 and 4 at 3.20 Å) [icosahedron]"}, "lowest_mixture_of_other_formulas": [{"formula": "YRu2", "space_group": "P6_3/mmc", "share_of_atoms": 0.625, "formation_energy_eV_per_atom": -0.314, "structure_is_from": "the Materials Project"}, {"formula": "Y3Ru2", "space_group": "I4/mmm", "share_of_atoms": 0.208, "formation_energy_eV_per_atom": -0.331, "structure_is_by_analogy": true}, {"formula": "Mo", "share_of_atoms": 0.167}], "energy_above_that_mixture_meV_per_atom": -23}, "structure": {"cell": {"a": 5.607, "c": 12.022}, "sites": [["Y", "6c", 0, 0, 0.3718], ["Mo", "3a", 0, 0, 0], ["Ru", "9d", 0.5, 0, 0.5]], "relaxed_in": "r²SCAN", "before_relaxation": {"source": "a calculated one from the Alexandria database", "space_group": "R-3m", "cell": {"a": 5.619, "c": 12.153}, "sites": [["Y", "6c", 0, 0, 0.3727], ["Mo", "3a", 0, 0, 0], ["Ru", "9d", 0.5, 0, 0.5]]}}, "notes_on_the_results": {"notes": ["The relaxed crystal is itself among the listed phases, one from Alexandria.", "The magnetic order is undecided, since the lowest states are too close to rank with confidence. DFT often gives a metal weak moments that the real one lacks, so this one's may not be real."]}, "run_times": {"relaxation_and_ground_state": ["The learned potential PET-MAD, first guess at the structure, which DFT may not use (6 atoms): 15 s on 4 vCPUs (AMD EPYC).", "r²SCAN single point, 8 runs: from 7 s (6 atoms, 7×7×7 k-mesh, light settings) to 31 s (6 atoms, 10×10×10 k-mesh, spin-polarised) on 4 vCPUs (AMD EPYC), summing to 2.3 min.", "r²SCAN single point, 4 runs (12 atoms, spin-polarised): from 14 s to 29 s (both of those: 200 k-points, light settings) on 16 vCPUs (AMD EPYC), summing to 87 s.", "r²SCAN relaxation, 3 runs (spin-polarised): from 10 s (6 atoms, 7×7×7 k-mesh, 5 steps) to 24 s (12 atoms, 500 k-points, 4 steps) on 16 vCPUs (AMD EPYC), summing to 47 s.", "r²SCAN single point with band energies (6 atoms, 10×10×10 k-mesh, bands at 247 k-points, spin-polarised): 13 s on 16 vCPUs (AMD EPYC).", "Together these used 49 vCPU-minutes."]}}